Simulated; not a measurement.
{"formula": "PaNS", "space_group": "P4/nmm", "property": "effective masses", "method": {"name": "r²SCAN without spin–orbit coupling or phonons, as the bare bands' conductivity masses, averaged over each edge's carriers at 300 K", "program": "The DFT code and BoltzTraP2 26.3.1", "known_error": "We have no test on f bands, whose masses depend strongly on the functional."}, "notes": ["A carrier's mass is the harmonic mean over directions.", "The distance to the next band is the least at one k-point, among the states within 0.1 eV of the edge.", "Spin–orbit coupling splits a degenerate valence top, and can make the holes' density-of-states mass lighter.", "In reality an actinide's 5f bands are much changed by spin–orbit coupling and by correlation, which are left out, so the figures for any edge that is made of them are only a rough guide.", "The remaining notes are on the crystal's structure and ground state.", "Few compounds of Pa have been made, so a missing competing phase is likelier than usual.", "The ground state's two gaps alone don't show whether spin–orbit coupling has inverted the bands.", "With spin–orbit coupling a gap in r²SCAN is usually too narrow, unless the bands are inverted, so it needn't be nearer the real one than the gap without."], "caution": "Some of these results are doubtful; see the notes after them.", "values": {"electron_mass_mₑ": 0.9, "electron_masses_by_direction_mₑ": {"in the ab plane": 0.72, "along c": 1.8}, "electron_density_of_states_mass_mₑ": 0.95, "effective_density_of_conduction_states_at_300_K_per_cm3": 2.3e+19, "conduction_bottom_at": "Γ", "distance_to_the_next_conduction_band_eV": 0.5, "hole_mass_mₑ": 0.29, "hole_masses_by_direction_mₑ": {"in the ab plane": 0.25, "along c": 0.4}, "hole_density_of_states_mass_mₑ": 0.48, "effective_density_of_valence_states_at_300_K_per_cm3": 8.3e+18, "valence_top_at": "Γ", "distance_to_the_next_valence_band_eV": 0.0}, "structure": {"origin_choice": 2, "cell": {"a": 3.839, "c": 6.673}, "sites": [["Pa", "2c", 0.25, 0.25, 0.1854], ["N", "2a", 0.75, 0.25, 0], ["S", "2c", 0.25, 0.25, 0.6317]], "relaxed_in": "r²SCAN", "starting_structure": "a calculated one from the Open Quantum Materials Database"}, "ground_state": {"method": "r²SCAN", "program": "dft", "energy_above_hull_meV_per_atom": 0, "magnetic_order": "none"}, "notes_on_the_results": {"notes": ["Two bands meet at the valence top, to within 5 meV.", "Spin–orbit coupling may invert these bands, which would make these masses false.", "The gap of these bands, 0.24 eV, is well under HSE06's with spin–orbit coupling, 0.48, so a light band's mass is probably too light.", "The remaining notes are on the crystal's structure and ground state.", "In r²SCAN, a gap as narrow as this crystal's is often half the real one, or less."]}, "run_times": {"this_property": ["r²SCAN single point with band energies, 6 runs (6 atoms, 216 k-points): from 4 s (bands at 83 k-points) to 11 s (bands at 320 k-points) on 4 vCPUs (AMD EPYC), summing to 47 s.", "BoltzTraP2, band interpolation and Boltzmann transport (6 atoms, 4 bands, 308 irreducible k-points): 17 s on 4 vCPUs (AMD EPYC).", "Together these used 4.3 vCPU-minutes."]}}